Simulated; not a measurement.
{"material": "amorphous SiO₂/largely crystalline HfO₂ with an oxide layer of 50% Ra and 50% Yb", "family": "dipole layers between amorphous silica and largely crystalline hafnia", "design": {"dopant": "Yb", "codopant": "Ra", "share": 50}, "added_cations_1e14_per_cm2": {"Ra": 3.63, "Yb": 3.63}, "method": "Learned potentials made this structure. NEP89 quenched the two films, and PET-MAD relaxed them, and then, with every mass set to 25 u, melted the middle of the stack at 5000 K, held it at 3200 K for 4.5 ps, cooled it to 1400 K in 9 ps and then to 100 K, and relaxed it. r²SCAN in VASP at 420 eV (PAW, Γ point, dipole correction) then relaxed it for up to 12 steps, towards 0.12 eV/Å. Atoms tagged 0 stayed where the potentials put them, and those tagged 2 moved as one body. A threshold shift is the vacuum step of a blank, which is the same stack with a layer of HfO₂, less this stack's. The learned potential is poor for open 4f shells, so it melted Lu in place of Yb, and only the DFT relaxation tells the two apart. There Yb is trivalent, with its 4f electrons held in the core, so their levels are left out of the gap. Our DFT code has no PAW file of Eu, Gd or Yb with 4f in the core, so VASP calculated these cells. The undoped ones are our DFT code's.", "check_against_measurements": "This method missed its check: for six elements, differences between mean shifts were 0.32 V off, where 0.25 was allowed and predicting no change gives 0.44. That supports a large change's direction, and not its size. The other quantities are unchecked. No measured shift was compared for Ra. No measured shift was compared for Yb.", "limits": "There is no silicon channel, gate metal or fixed charge, and the layer was put at the interface by hand. The potentials have no explicit long-range electrostatics. PET-MAD's energies favour large dipoles more than r²SCAN's do, so it probably exaggerates differences between layers. The slab's free faces can set its gap. The melt's height is fixed by an assumed volume for each oxide, which the added thickness mostly repeats.", "note": "This is one small glass. Its step scatters from glass to glass by 0.6 to 1.2 V, depending on the layer, so only the mean of many is a prediction. A state's shares are of its weight inside VASP's PAW spheres, and another division would give other shares.", "zero_of_the_shifts": "The blank only adds HfO₂ to HfO₂, which should shift nothing, yet its vacuum step lies 0.26 ± 0.05 V from that of the stack with no layer, for an unknown cause. So the zero of these shifts is unsure by about that much, and those from the blank were mostly more negative than the measured ones.", "threshold_shift_of_all_cells_V": {"mean": -0.791, "standard_error": 0.085, "cells": 128, "mean_from_the_stack_with_no_layer": -0.526}, "r2SCAN": {"vacuum_step_hafnia_less_silica_eV": -2.359, "slab_gap_eV": 3.823, "highest_filled_state_shares": {"Si": 0.0, "O": 0.97, "Hf": 0.0, "Ra": 0.0, "Yb": 0.02}, "lowest_empty_state_shares": {"Si": 0.0, "O": 0.15, "Hf": 0.85, "Ra": 0.0, "Yb": 0.01}, "threshold_shift_V": 0.833, "largest_force_left_eV_per_angstrom": 0.131, "dopants": {"Ra": {"effective_coordination_number": 6.89, "oxygen_bond_angstrom": 2.887, "share_of_its_oxygens_on_Si": 0.39, "share_of_its_oxygens_on_Hf": 0.77}, "Yb": {"effective_coordination_number": 4.82, "oxygen_bond_angstrom": 2.172, "share_of_its_oxygens_on_Si": 0.61, "share_of_its_oxygens_on_Hf": 0.5}}, "Si_O_Si_bridges": 41, "oxygens_on_one_Si": 14, "O_O_bonds": 0}, "structure_from_the_learned_potentials": {"cell_angstrom": [10.5, 10.5, 30.0], "elements": "Si Si O O Si O Si O Si Si O O O O O O Si O O Si O O Si O O O O O Si O O O O Si O O Si Si O O Si O Si Si O O Si Si O O O O O O Si O O O O O O O Si O O Si O Si Si O O Si O O O Hf Hf O Hf Hf O Hf Hf O O O O O O Hf O O O O O O O O O Hf Hf O O O Hf Hf O O O Hf O O O O Hf O Hf O O Hf Hf O Hf Hf Hf Hf O O O O O Hf O Hf O O O O O Hf O O O Hf O O O O Ra O O Yb O Ra O Ra Yb Yb O O Yb Ra", "tags": "101011110001111000100001101100000001100111100011101010011100011000010001112212221112122122111221222121121112122221211122121121211122221121211122111111111111111111", "positions_angstrom": [[6.83, 1.351, 12.904], [3.743, 7.962, 6.335], [6.982, 4.434, 16.068], [6.683, 7.696, 8.23], [1.196, 2.419, 12.462], [1.197, 7.77, 9.696], [2.117, 6.876, 16.65], [2.728, 5.633, 9.418], [7.82, 4.75, 7.388], [2.595, 2.684, 7.664], [5.491, 1.182, 6.501], [2.77, 5.602, 17.458], [2.819, 2.77, 12.275], [1.674, 9.337, 14.408], [0.808, 10.244, 9.35], [7.615, 5.301, 8.906], [2.109, 6.927, 8.644], [10.08, 1.79, 8.5], [6.074, 6.694, 10.644], [6.416, 6.373, 9.114], [4.412, 10.348, 8.463], [3.906, 3.559, 7.983], [4.159, 0.345, 6.927], [5.784, 9.812, 10.683], [0.675, 6.168, 16.215], [9.396, 4.462, 7.224], [4.085, 1.27, 10.466], [1.218, 1.255, 13.638], [6.806, 7.455, 6.618], [1.114, 6.364, 7.512], [6.284, 1.548, 8.998], [2.072, 2.208, 9.1], [2.573, 7.153, 5.482], [4.028, 4.717, 9.104], [5.128, 5.672, 8.451], [5.428, 2.152, 12.406], [10.487, 8.837, 9.463], [6.64, 1.864, 7.432], [7.368, 5.939, 6.362], [10.029, 9.788, 12.961], [2.524, 8.0, 13.84], [3.859, 8.433, 13.095], [8.77, 9.568, 11.997], [9.496, 8.738, 6.69], [3.752, 9.564, 6.035], [1.523, 3.654, 6.991], [0.46, 10.394, 14.102], [0.757, 1.358, 9.538], [4.413, 3.947, 10.543], [0.493, 5.216, 5.295], [6.322, 6.788, 13.773], [6.892, 3.44, 7.155], [9.972, 0.206, 15.353], [9.544, 8.254, 8.251], [1.056, 6.641, 5.92], [0.302, 3.659, 12.938], [9.371, 9.06, 10.612], [1.56, 6.989, 13.067], [3.296, 7.754, 7.899], [2.926, 1.389, 6.774], [8.011, 1.134, 7.035], [8.879, 5.918, 14.111], [4.18, 2.556, 11.375], [10.473, 7.84, 5.738], [5.292, 7.533, 6.002], [9.605, 1.288, 7.006], [10.063, 10.273, 6.625], [5.254, 0.434, 9.692], [0.107, 3.94, 6.287], [7.954, 8.522, 6.148], [10.096, 2.412, 5.898], [7.851, 7.213, 13.939], [5.881, 4.028, 18.837], [8.518, 10.134, 17.568], [1.958, 4.094, 22.888], [8.678, 0.593, 24.27], [6.337, 2.932, 17.216], [4.676, 7.599, 22.695], [3.431, 0.595, 24.28], [6.092, 2.345, 23.17], [6.398, 7.778, 18.908], [7.678, 10.153, 15.67], [4.752, 0.962, 20.49], [9.928, 4.097, 22.684], [10.129, 3.537, 16.175], [9.927, 0.596, 22.688], [4.727, 2.348, 24.646], [5.897, 0.942, 18.824], [4.677, 0.599, 22.692], [0.844, 5.845, 23.17], [1.02, 3.8, 18.955], [2.849, 10.479, 19.428], [0.662, 2.256, 21.012], [9.926, 7.596, 22.685], [1.957, 7.597, 22.89], [2.092, 8.292, 17.438], [9.975, 2.348, 24.644], [7.535, 9.346, 24.694], [7.534, 5.841, 24.699], [6.937, 9.708, 18.681], [6.092, 9.345, 23.172], [7.722, 2.589, 13.341], [3.348, 7.639, 19.984], [2.284, 2.346, 24.705], [9.545, 7.548, 20.678], [9.492, 0.654, 20.704], [4.746, 2.675, 16.215], [2.285, 9.346, 24.704], [2.177, 4.257, 14.966], [3.429, 7.595, 24.282], [7.206, 0.595, 22.878], [4.677, 4.103, 22.694], [1.957, 0.595, 22.892], [6.437, 0.334, 14.139], [0.844, 2.345, 23.173], [0.018, 0.7, 18.984], [5.236, 7.619, 20.502], [5.903, 5.786, 21.031], [9.976, 9.342, 24.644], [8.68, 7.592, 24.271], [7.112, 4.056, 20.351], [7.533, 2.343, 24.693], [1.754, 1.768, 19.253], [1.794, 8.718, 19.384], [0.843, 9.344, 23.173], [10.081, 4.098, 20.412], [7.207, 4.095, 22.88], [8.441, 9.415, 20.286], [8.583, 2.432, 20.785], [0.041, 7.618, 19.03], [7.203, 7.593, 22.886], [3.429, 4.095, 24.281], [9.976, 5.843, 24.641], [8.68, 4.093, 24.269], [0.637, 5.801, 21.057], [8.628, 3.99, 18.901], [4.726, 5.846, 24.656], [7.838, 1.823, 16.26], [2.284, 5.846, 24.701], [1.505, 4.029, 16.768], [1.693, 1.985, 17.21], [8.56, 5.763, 20.615], [4.728, 9.348, 24.65], [6.09, 5.843, 23.177], [3.429, 2.377, 20.122], [2.962, 7.216, 15.263], [8.167, 8.234, 15.18], [7.821, 0.386, 11.974], [3.853, 0.333, 15.691], [7.925, 8.28, 12.604], [5.977, 2.417, 21.101], [0.619, 5.452, 14.011], [6.124, 9.674, 16.759], [3.266, 4.896, 20.263], [0.577, 1.731, 11.11], [8.56, 6.342, 17.385], [8.501, 3.715, 14.792], [5.675, 8.176, 11.974], [0.567, 9.282, 21.027], [5.71, 9.533, 20.881], [9.861, 1.48, 17.05], [4.665, 4.732, 14.291]]}, "structure_after_r2SCAN": {"cell_angstrom": [10.5, 10.5, 30.0], "elements": "Si Si O O Si O Si O Si Si O O O O O O Si O O Si O O Si O O O O O Si O O O O Si O O Si Si O O Si O Si Si O O Si Si O O O O O O Si O O O O O O O Si O O Si O Si Si O O Si O O O Hf Hf O Hf Hf O Hf Hf O O O O O O Hf O O O O O O O O O Hf Hf O O O Hf Hf O O O Hf O O O O Hf O Hf O O Hf Hf O Hf Hf Hf Hf O O O O O Hf O Hf O O O O O Hf O O O Hf O O O O Ra O O Yb O Ra O Ra Yb Yb O O Yb Ra", "tags": "101011110001111000100001101100000001100111100011101010011100011000010001112212221112122122111221222121121112122221211122121121211122221121211122111111111111111111", "positions_angstrom": [[6.976, 1.63, 12.902], [3.743, 7.962, 6.335], [7.405, 4.74, 15.962], [6.683, 7.696, 8.23], [1.271, 2.612, 12.415], [1.192, 7.794, 9.68], [2.615, 7.227, 16.522], [2.724, 5.632, 9.424], [7.82, 4.75, 7.388], [2.595, 2.684, 7.664], [5.491, 1.182, 6.501], [3.264, 5.941, 17.296], [2.867, 2.947, 12.156], [1.888, 9.532, 14.336], [0.861, 10.288, 9.384], [7.615, 5.301, 8.906], [2.109, 6.927, 8.644], [10.08, 1.79, 8.5], [6.113, 6.724, 10.644], [6.416, 6.373, 9.114], [4.412, 10.348, 8.463], [3.906, 3.559, 7.983], [4.159, 0.345, 6.927], [5.974, 9.862, 10.618], [1.147, 6.551, 16.103], [9.396, 4.462, 7.224], [4.14, 1.26, 10.523], [1.389, 1.445, 13.563], [6.806, 7.455, 6.618], [1.114, 6.364, 7.512], [6.284, 1.548, 8.998], [2.072, 2.208, 9.1], [2.573, 7.153, 5.482], [4.028, 4.717, 9.104], [5.128, 5.672, 8.451], [5.506, 2.271, 12.397], [10.505, 8.891, 9.44], [6.64, 1.864, 7.432], [7.368, 5.939, 6.362], [10.238, 9.97, 12.833], [2.857, 8.293, 13.742], [4.126, 8.869, 12.99], [8.9, 9.828, 11.944], [9.496, 8.738, 6.69], [3.752, 9.564, 6.035], [1.523, 3.654, 6.991], [0.678, 10.561, 13.984], [0.753, 1.402, 9.56], [4.521, 3.967, 10.492], [0.493, 5.216, 5.295], [6.588, 6.994, 13.749], [6.892, 3.44, 7.155], [10.222, 0.414, 15.247], [9.544, 8.254, 8.251], [1.056, 6.641, 5.92], [0.399, 3.846, 13.0], [9.37, 9.239, 10.538], [1.956, 7.212, 12.987], [3.296, 7.754, 7.899], [2.926, 1.389, 6.774], [8.011, 1.134, 7.035], [9.212, 6.285, 14.07], [4.252, 2.609, 11.353], [10.473, 7.84, 5.738], [5.292, 7.533, 6.002], [9.605, 1.288, 7.006], [10.063, 10.273, 6.625], [5.281, 0.437, 9.686], [0.107, 3.94, 6.287], [7.954, 8.522, 6.148], [10.096, 2.412, 5.898], [8.092, 7.503, 13.922], [6.51, 4.518, 18.754], [8.995, 10.499, 17.488], [2.531, 4.685, 22.8], [9.25, 1.184, 24.182], [6.796, 3.281, 17.161], [5.249, 8.19, 22.606], [4.004, 1.186, 24.191], [6.664, 2.936, 23.081], [7.025, 8.269, 18.935], [8.012, 10.502, 15.645], [5.394, 1.571, 20.424], [10.501, 4.688, 22.595], [10.524, 3.95, 16.075], [10.5, 1.187, 22.599], [5.3, 2.94, 24.558], [6.578, 1.53, 18.812], [5.249, 1.19, 22.603], [1.417, 6.436, 23.081], [1.601, 4.276, 18.878], [3.172, 10.906, 19.107], [1.183, 2.791, 20.949], [10.498, 8.188, 22.596], [2.53, 8.188, 22.801], [2.637, 8.627, 17.344], [10.548, 2.939, 24.555], [8.108, 9.937, 24.605], [8.107, 6.432, 24.61], [7.479, 10.2, 18.671], [6.664, 9.936, 23.083], [7.748, 2.965, 13.304], [3.921, 8.107, 19.893], [2.857, 2.937, 24.617], [10.069, 8.156, 20.591], [9.956, 1.315, 20.669], [5.171, 2.927, 16.292], [2.858, 9.937, 24.616], [2.537, 4.561, 14.852], [4.002, 8.187, 24.193], [7.779, 1.186, 22.79], [5.25, 4.694, 22.606], [2.529, 1.186, 22.803], [6.709, 0.65, 14.193], [1.417, 2.936, 23.085], [0.337, 1.392, 18.911], [5.779, 8.163, 20.453], [6.464, 6.353, 20.976], [10.549, 9.933, 24.556], [9.253, 8.183, 24.182], [7.722, 4.672, 20.266], [8.106, 2.934, 24.604], [2.202, 2.218, 19.131], [2.327, 9.118, 19.272], [1.416, 9.936, 23.084], [10.695, 4.696, 20.338], [7.78, 4.686, 22.791], [8.977, 10.028, 20.305], [9.086, 3.072, 20.799], [0.505, 8.172, 18.92], [7.776, 8.184, 22.798], [4.002, 4.686, 24.192], [10.548, 6.434, 24.552], [9.252, 4.684, 24.18], [1.217, 6.395, 20.972], [9.27, 4.597, 18.898], [5.299, 6.437, 24.567], [8.288, 2.186, 16.164], [2.856, 6.437, 24.612], [1.898, 4.422, 16.663], [2.075, 2.389, 17.099], [9.122, 6.358, 20.593], [5.301, 9.939, 24.562], [6.662, 6.434, 23.089], [3.923, 2.754, 19.989], [3.428, 7.577, 15.136], [8.356, 8.567, 15.145], [7.99, 0.678, 11.976], [4.151, 0.482, 15.782], [8.078, 8.555, 12.588], [6.51, 3.028, 21.041], [0.974, 5.718, 13.94], [6.524, 10.141, 16.857], [3.914, 5.326, 20.029], [0.563, 1.905, 11.103], [9.037, 6.754, 17.225], [8.87, 4.006, 14.635], [5.874, 8.28, 11.952], [1.159, 9.785, 20.941], [6.228, 10.101, 20.797], [10.318, 1.819, 16.87], [5.112, 4.825, 14.223]]}, "run_times": ["melt and quench of 2 cells with the learned potential PET-MAD, 64 runs (162 atoms): 2,057 to 6,083 s each on 4 vCPUs (AMD EPYC, Intel Xeon).", "r²SCAN relaxation in VASP, 128 runs (162 atoms): 1,213 to 7,098 s each on 16 vCPUs (AMD EPYC, Intel Xeon).", "HSE06 single point in VASP, 4 runs (162 atoms): 1,849 to 2,240 s each on 16 vCPUs (AMD EPYC, Intel Xeon)."]}